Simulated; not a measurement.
{"formula": "TlNiPdF5", "space_group": "Imma", "property": "magnetic ordering temperature, exchange couplings and magnons", "method": {"name": "r²SCAN+U (U = 2.4 eV on Ni) fit to collinear orders' energies, with a classical Monte Carlo", "program": "The DFT code and UppASD 6.0.2", "known_error": "On oxides and fluorides with a U it was mostly too low, and came within a quarter of the measured ordering temperature for 7 of 9 in our first test but only 1 of 11 in a second, where it gave 0.1 to 2 times the measured one, and it was far too high for a ferromagnetic iodide."}, "notes": ["These values belong to the calculated collinear order, which may well not be the real one, and another order would have others.", "The couplings are from the energies of collinear orders, with the relaxed crystal held. 15 runs were made, in cells of up to 32 atoms. The k-meshes have 45 to 75 points.", "The magnons are from linear spin-wave theory without anisotropy.", "The Curie–Weiss temperature is much rougher than an ordering temperature, and can have the wrong sign where couplings compete.", "A coupling's neighbours are the number of such pairs that an atom of its first site has, on average.", "With the same couplings, quantum spins S would have mean-field and Curie–Weiss temperatures (S + 1)/S times as large as these classical ones.", "With a U the couplings and magnons may still be too strong. Classical spins order too low, which can hide that in the temperature.", "The values leave out spin–orbit coupling.", "The remaining notes are on the crystal's structure and ground state.", "In our tests on five chlorides and bromides, the gap in r²SCAN with a U was up to 1.5 eV too narrow. We have tested no fluoride, whose gap may be several eV too narrow.", "r²SCAN+U can choose the wrong magnetic order, or give one to a crystal that really has none."], "structure": {"cell": {"a": 6.089, "b": 7.457, "c": 10.583}, "sites": [["Tl", "4e", 0, 0.25, 0.6079], ["Ni", "4a", 0, 0, 0], ["Pd", "4c", 0.25, 0.25, 0.25], ["F", "4e", 0, 0.25, 0.9316], ["F", "16j", 0.2457, 0.0622, 0.1186]], "relaxed_in": "r²SCAN+U (U = 2.4 eV on Ni)", "starting_structure": "a calculated one, made by putting other elements into a structure from the Materials Project or the Crystallography Open Database and relaxing it with the learned potential PET-OMat"}, "values": {"neel_temperature_K": 17, "mean_field_temperature_K": 32, "curie_weiss_temperature_K": -19, "model_keeps_the_order": true, "magnon_bandwidth_meV": 10, "fastest_magnon_speed_km_per_s": 4.3, "slowest_magnon_speed_km_per_s": 1.3, "mean_spins_with_what_they_induce_μB": {"Ni": 2.0}, "chief_couplings": [{"pair": "Ni–Ni", "distance_Å": 3.73, "neighbours": 2, "spins": "opposed", "J_meV": -3.29}, {"pair": "Ni–Ni", "distance_Å": 6.09, "neighbours": 2, "spins": "parallel", "J_meV": -0.09}, {"pair": "Ni–Ni", "distance_Å": 6.1, "neighbours": 4, "spins": "opposed", "J_meV": -0.01}, {"pair": "Ni–Ni", "distance_Å": 7.15, "neighbours": 4, "spins": "parallel", "J_meV": 0.46}, {"pair": "Ni–Ni", "distance_Å": 7.15, "neighbours": 4, "spins": "opposed", "J_meV": -0.01}, {"pair": "Ni–Ni", "distance_Å": 7.46, "neighbours": 2, "spins": "parallel", "J_meV": 0.03}]}, "ground_state": {"method": "r²SCAN+U", "program": "dft", "energy_above_hull_meV_per_atom": 13, "magnetic_order": "antiferromagnetic"}, "notes_on_the_results": {"notes": ["They are fitted to E = −Σ J e·e over pairs of unit vectors, so a positive J favours parallel spins. There are 7 couplings, out to 7.5 Å, which take in those of longer bonds. Of the couplings, 1 is too small to tell from none, and taken as none. The fit misses the energies by 0.00 meV per spin, where those energies span 8.5 meV per spin.", "All of one atom's couplings add up to: Ni +8.37 meV. In such a sum each counts as positive where it favours this order. In the model, parallel spins lie 6.7 meV per spin above this order, with the structure held.", "In the model this order is stable against every small turn, so no spiral, canting or other order lies lower."]}, "run_times": {"this_property": ["r²SCAN+U single point, 14 runs (spin-polarised): from 14 s (16 atoms, 75 k-points) to 88 s (32 atoms, 48 k-points) on 16 vCPUs, summing to 9.4 min.", "r²SCAN+U single point (16 atoms, 75 k-points, spin-polarised): 28 s on 4 vCPUs (Intel Xeon).", "UppASD, classical Heisenberg Monte Carlo temperature scan with the model's ground state and spin waves (2 spins and 18 couplings per cell, supercells of some thousands of spins): 21 s on 16 vCPUs (AMD EPYC).", "Together these used 2.6 vCPU-hours."]}}